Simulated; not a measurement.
{"material": "amorphous TiO₂", "defect": "Ge in place of Ti", "method": "These results are calculated by density functional theory, in the hybrid HSE06 unless a key names another functional. The film is modelled by 6 periodic cells, with no surface, which were chosen from 8 for a low energy and a wide gap. First the learned potential PET-MAD-S 1.6 quenched them from the melt at about 50 K/ps, with springs to keep hot anions from pairing. r²SCAN then aged each by keeping whichever of over 100 local disturbances lowered it, and r²SCAN+rVV10 relaxed it to zero stress. Plain r²SCAN then relaxed its atoms once more. Each site is a random Ti atom of a cell. The film only relaxes about the defect, and isn't melted or annealed with it, so an impurity that was there during growth may be bonded otherwise. Our plane-wave PAW DFT code relaxed each charge at fixed volume and spin, first in r²SCAN (500 eV) from distorted starts and from the neighbouring charges' structures, and then in HSE06 (450 eV) from the best of those, at Γ. Spin–orbit coupling and zero-point motion are left out. Charged cells have Kumagai and Oba's correction, and vertical levels that of Gake et al., both in our own code, with the film's dielectric constants from perturbation theory in r²SCAN, at Γ in one to three of its cells. A carrier that is trapped away from the defect gets a point charge of its own, even in a neutral cell. Where such a neutral has one pair and no spin, the defect's point charge is shifted by the dipole of the ions' moves. With a distant carrier the correction is rough, and can be off by more than the error stated below.", "known_error": "In our tests, mostly on vacancies, H and main-group guests in oxides and nitrides, a site's thermodynamic level in HSE06 moved by 0.05 eV in VASP at the same structures (root mean square), by 0.2 in a cell four times as large, and by 0.2 with 60% more starts, which moved a mean of six sites by 0.1. Most hardly moved, and a few by 1 eV or more. Those starts moved HSE06's vertical levels by 0.4 eV, and formation energies in both HSE06 and r²SCAN by 0.2, apart from two sites in Si₃N₄. Where we compared them, HSE06's gaps of such cells lay from about 1.5 eV under measured ones (SiO₂ and AlN) to about 1 over (Nb₂O₅), so whether a level near an edge is in a real film's gap isn't settled.", "check_against_measurements": "In HSE06, eleven vertical levels in amorphous oxides were 0.9 eV from measured absorption, photoemission and detrapping energies (root mean square), which misses our bar of 0.6, though an absorption also has the attraction that these leave out. The error in a change was 1.2 eV, against 2.1 for predicting none. HSE06's thermodynamic levels in two silicate glasses failed against redox potentials in melts: under 80% of pairs were in order, and changes were worse than predicting none. A melt compensates each charge and these cells don't, and the errors follow the defect's charge, by about 1 eV for each unit.", "definitions": "A level is the Fermi level at which two relaxed charges are equal in energy, whatever barrier lies between them. A vertical level keeps the atoms of its first charge, and has no attraction between electron and hole. Each method's edges are its own highest filled and lowest empty levels of the same cell with nothing added. They can be tail states, and they and the film's own traps can lie on the miscoordinated atoms that a fast quench leaves. U is the level at which a charge gains an electron less that at which it loses one. It is given only at sites where every carrier is on or beside the defect, and the spin on the Ge changes in both steps with no bond between anions made or broken, so its mean needn't be the difference of the mean levels. A carrier counts as spread if under about half of it lies in a sphere of 15 atoms' volume. So small a cell can't hold a shallow, hydrogen-like state. A state with no unpaired electron is spin-restricted. Each method has its own state of each charge, which is the lowest that it found before any correction, except that one with a spread carrier has to be 0.7 eV lower to count, and one with a carrier trapped elsewhere 0.5 eV. Charges that weren't tried can be lower, as the film itself can trap further carriers. A bond is any contact within 0.45 Å of the covalent radii's sum that no third atom bridges at over 80°. But two cations, or two anions, that have two N or O neighbours in common count as bonded only if they share a filled orbital near the gap. Formation energies have the Fermi level at the method's own valence edge, and exchange atoms with Ge and ω-Ti. They leave out what the glass itself gained, where undoing the defect shows a gain. If the Ge held all the change, its formal valence would be the charge plus 4. An atom's spin or share is that in its Voronoi cell. Where a state lists contacts between the film's cations, two that have an N or O neighbour in common appear only if they share a filled orbital near the gap. A real bond can be missing from that list.", "charges_tried": ["+1", "0", "−1", "−2"], "site": "6 of 6", "place_angstrom": [0.86, 6.01, 4.39], "bonds_of_the_Ti_that_was_there_in_r2scan": "O at 1.82, O at 1.85, O at 1.92, O at 1.99, O at 2.12, O at 2.25 Å", "the_host_cells_atoms_by_number_of_bonds_in_r2scan": {"O": {"2": 15, "3": 45, "4": 12}, "Ti": {"5": 8, "6": 23, "7": 5}}, "structure_before_relaxing_made_from_the_r2scan_host": {"lattice_angstrom": [[10.582, -0.169, -0.152], [-0.168, 10.951, 0.12], [-0.153, 0.122, 10.548]], "positions_angstrom": {"O1": [-0.01, 3.15, 8.22], "O2": [9.37, 5.27, 8.88], "O3": [4.66, -0.02, 1.69], "O4": [3.52, 3.83, 6.7], "O5": [1.16, 2.45, 2.52], "O6": [7.96, 3.39, 7.78], "O7": [9.93, 7.89, 6.51], "O8": [0.43, 7.26, 8.75], "O9": [1.83, 9.92, 9.15], "O10": [1.32, 9.81, 6.56], "O11": [4.61, 10.17, 10.16], "O12": [5.74, 5.97, 4.16], "O13": [5.62, 3.78, 8.56], "O14": [8.03, 3.57, 0.27], "O15": [0.67, 0.61, 4.63], "O16": [9.16, 1.46, 3.09], "O17": [7.42, 1.65, 5.21], "O18": [1.47, 5.74, 0.22], "O19": [4.72, 2.76, 0.78], "O20": [10.18, -0.33, 0.87], "O21": [1.76, 2.77, 5.14], "O22": [5.36, 8.09, 8.54], "O23": [0.26, 4.29, 3.61], "O24": [9.64, 9.71, 8.53], "O25": [5.68, 10.99, 4.35], "O26": [4.63, 3.5, 3.89], "O27": [6.1, 4.71, 1.46], "O28": [6.47, 1.17, 0.17], "O29": [2.71, 4.11, 1.88], "O30": [10.23, 8.82, 3.35], "O31": [8.55, 1.42, 9.38], "O32": [7.33, 10.29, 2.22], "O33": [3.77, 10.02, 7.43], "O34": [6.11, 7.77, 0.71], "O35": [7.59, 6.44, 2.45], "O36": [2.42, 8.8, 2.45], "O37": [0.41, 1.0, 9.59], "O38": [1.6, 11.02, 2.26], "O39": [7.51, 7.66, 5.13], "O40": [1.88, 4.78, 8.23], "O41": [8.64, 7.13, 0.03], "O42": [3.81, 5.35, 9.89], "O43": [2.73, 7.62, 7.74], "O44": [9.64, 6.5, 4.27], "O45": [8.19, 5.31, 6.35], "O46": [0.36, 5.3, 6.32], "O47": [4.0, 1.53, 8.75], "O48": [7.36, 9.68, 10.12], "O49": [9.75, 5.23, 1.09], "O50": [1.84, 1.57, 7.21], "O51": [6.51, 9.68, 6.74], "O52": [2.88, 5.04, 4.55], "O53": [3.11, 10.13, 4.9], "O54": [6.7, 5.86, 9.69], "O55": [5.56, 5.92, 6.8], "O56": [6.58, 1.99, 2.82], "O57": [8.51, 10.13, 4.84], "O58": [3.34, 1.38, 3.77], "O59": [4.65, 8.32, 5.73], "O60": [1.79, 7.45, 5.09], "O61": [7.66, 7.31, 7.89], "O62": [5.93, 3.48, 5.94], "O63": [0.57, 8.12, 0.8], "O64": [5.29, 8.68, 2.81], "O65": [2.96, 7.82, 10.3], "O66": [0.15, 3.09, 0.41], "O67": [2.66, 1.29, 0.13], "O68": [7.97, 4.11, 4.16], "O69": [9.87, 2.75, 5.64], "O70": [4.68, 1.25, 6.09], "O71": [1.31, 6.26, 2.64], "O72": [4.0, 6.35, 1.9], "Ti73": [6.78, 5.05, 8.0], "Ti74": [7.83, 5.43, 0.76], "Ti75": [2.17, 0.76, 5.47], "Ti76": [6.95, 7.91, 9.56], "Ti77": [10.16, 6.58, 10.28], "Ti78": [2.37, 7.3, 1.41], "Ti79": [5.65, 1.98, 4.56], "Ti80": [6.58, 2.72, 1.18], "Ti81": [0.74, 4.36, 1.75], "Ti82": [4.63, 4.91, 5.28], "Ti83": [11.09, 9.3, 1.92], "Ti84": [7.84, 5.87, 4.22], "Ti85": [0.95, 1.36, 0.87], "Ti86": [4.27, 4.63, 0.94], "Ti87": [-0.04, 2.32, 4.13], "Ti88": [3.79, 9.01, 8.99], "Ti89": [5.02, 10.27, 5.98], "Ti90": [7.78, 0.33, 3.63], "Ti91": [4.69, 2.73, 7.41], "Ti92": [8.13, 3.26, 5.85], "Ti93": [9.2, 3.14, 9.23], "Ti94": [3.24, 10.59, 3.04], "Ti95": [9.7, 6.07, 7.18], "Ti96": [6.29, 7.83, 6.63], "Ti97": [2.78, 3.29, 3.62], "Ti98": [9.21, 8.47, 4.88], "Ti99": [4.68, 1.02, -0.04], "Ti100": [2.35, 6.23, 9.11], "Ti101": [1.21, 3.59, 6.98], "Ti102": [0.48, 9.05, 8.02], "Ti103": [9.09, -0.21, 9.76], "Ti104": [2.06, 0.79, 8.9], "Ti105": [2.75, 8.54, 6.1], "Ti106": [5.65, 6.99, 2.47], "Ti107": [5.99, 9.63, 1.24], "Ge108": [0.86, 6.01, 4.39]}}, "gap_in_hse06_ev": 4.19, "gap_in_r2scan_ev": 2.93, "levels": [{"charges": "+1/0", "above_valence_edge_in_hse06_ev": 1.29, "below_conduction_edge_in_hse06_ev": 2.9, "above_valence_edge_in_r2scan_ev": 0.61, "notes_on_hse06": ["Here a carrier lies mainly on the film's atoms beyond the defect's first neighbours at charge +1, in a trap that the film has anyway or that the defect made."]}, {"charges": "0/−1", "above_valence_edge_in_hse06_ev": 3.48, "below_conduction_edge_in_hse06_ev": 0.7, "above_valence_edge_in_r2scan_ev": 2.86, "notes_on_hse06": ["Here a carrier lies mainly on the film's atoms beyond the defect's first neighbours at charge −1, in a trap that the film has anyway or that the defect made."]}, {"charges": "−1/−2", "above_valence_edge_in_hse06_ev": 3.86, "below_conduction_edge_in_hse06_ev": 0.33, "above_valence_edge_in_r2scan_ev": 3.56, "notes_on_hse06": ["Here a carrier lies mainly on the film's atoms beyond the defect's first neighbours at charge −1 and −2, in a trap that the film has anyway or that the defect made."]}], "states_in_hse06": [{"charge": "+1", "unpaired_electrons": 1, "carriers": "some trapped elsewhere in the film", "lowest_of_the_charges_tried_at_fermi_levels": "below 1.29 eV", "formation_energy_in_r2scan_ev": 4.22, "correction_included_in_hse06_ev": 0.02, "bonds_of_the_added_Ge": "O at 1.81, O at 1.81, O at 1.82, O at 1.84, O at 1.88 Å", "atoms_with_most_spin": [{"atom": "O6", "spin": 0.56, "from_the_added_atom_angstrom": 5.4, "bonds": "Ti at 1.99, Ti at 2.00, Ti at 2.16 Å"}, {"atom": "O45", "spin": 0.45, "from_the_added_atom_angstrom": 3.9, "bonds": "Ti at 2.03, Ti at 2.11, Ti at 2.13 Å"}], "other_minima": [{"uncorrected_energy_over_this_in_hse06_ev": 0.66, "unpaired_electrons": 1, "carriers": "on or beside the defect"}, {"uncorrected_energy_over_this_in_hse06_ev": 0.92, "unpaired_electrons": 1, "carriers": "on or beside the defect"}], "unpaired_electrons_tried_in_either_method": [1], "starts": {"HSE06": 5, "r²SCAN": 10}, "largest_force_ev_per_angstrom": 0.013, "relaxed_positions_of_atoms_that_moved_over_0.15_angstrom": {"O2": [9.53, 5.19, 9.11], "O4": [3.13, 3.7, 7.21], "O7": [10.04, 7.66, 6.58], "O8": [0.36, 7.38, 8.94], "O12": [5.79, 6.06, 4.01], "O24": [9.64, 9.85, 8.41], "O26": [4.76, 3.49, 3.76], "O40": [1.33, 5.26, 8.12], "O42": [3.66, 5.24, 9.79], "O45": [8.43, 5.15, 6.75], "O46": [0.44, 5.2, 6.03], "O50": [1.75, 1.43, 7.19], "O52": [3.11, 4.92, 4.68], "O61": [7.66, 7.55, 7.89], "O62": [5.73, 3.47, 5.97], "O63": [0.54, 8.11, 0.96], "O68": [7.93, 4.27, 4.3], "Ti77": [10.14, 6.6, 10.45], "Ti82": [4.85, 4.96, 5.1], "Ti84": [7.84, 6.02, 4.05], "Ti91": [4.53, 2.68, 7.45], "Ti93": [9.45, 3.16, 9.34], "Ti95": [10.19, 5.89, 7.45], "Ti98": [9.29, 8.42, 5.0], "Ti106": [5.64, 7.07, 2.31]}}, {"charge": "0", "unpaired_electrons": 0, "lowest_of_the_charges_tried_at_fermi_levels": "above 1.29 eV and below 3.48 eV", "formation_energy_in_r2scan_ev": 4.83, "bonds_of_the_added_Ge": "O at 1.80, O at 1.81, O at 1.82, O at 1.83, O at 1.89 Å", "unpaired_electrons_tried_in_either_method": [0], "starts": {"HSE06": 2, "r²SCAN": 8}, "largest_force_ev_per_angstrom": 0.017, "relaxed_positions_of_atoms_that_moved_over_0.15_angstrom": {"O2": [9.49, 5.19, 9.05], "O4": [3.14, 3.69, 7.17], "O7": [10.05, 7.74, 6.52], "O8": [0.35, 7.39, 8.9], "O24": [9.65, 9.84, 8.39], "O26": [4.77, 3.46, 3.83], "O40": [1.3, 5.21, 8.11], "O42": [3.62, 5.23, 9.78], "O45": [8.55, 5.32, 6.56], "O46": [0.53, 5.24, 5.99], "O50": [1.77, 1.44, 7.18], "O52": [3.13, 4.94, 4.66], "O55": [5.72, 5.9, 6.73], "O61": [7.69, 7.6, 7.89], "O62": [5.77, 3.48, 6.05], "O68": [7.88, 4.23, 4.35], "Ti73": [6.71, 4.87, 8.01], "Ti82": [4.85, 4.95, 5.14], "Ti91": [4.53, 2.68, 7.46], "Ti92": [8.28, 3.3, 5.94], "Ti93": [9.36, 3.18, 9.26], "Ti95": [10.08, 5.92, 7.31]}}, {"charge": "−1", "unpaired_electrons": 1, "carriers": "some trapped elsewhere in the film", "lowest_of_the_charges_tried_at_fermi_levels": "above 3.48 eV and below 3.86 eV", "formation_energy_in_r2scan_ev": 7.69, "correction_included_in_hse06_ev": 0.05, "bonds_of_the_added_Ge": "O at 1.82, O at 1.82, O at 1.83, O at 1.86, O at 1.91 Å", "atoms_with_most_spin": [{"atom": "Ti101", "spin": 0.83, "from_the_added_atom_angstrom": 3.5, "bonds": "O at 1.93, O at 1.97, O at 2.04, O at 2.14, O at 2.20, O at 2.23, O at 2.35 Å"}], "unpaired_electrons_tried_in_either_method": [1], "starts": {"HSE06": 3, "r²SCAN": 10}, "largest_force_ev_per_angstrom": 0.032, "relaxed_positions_of_atoms_that_moved_over_0.15_angstrom": {"O24": [9.7, 9.81, 8.43], "O40": [1.81, 4.96, 8.2], "O46": [0.41, 5.43, 6.19], "O52": [3.02, 4.97, 4.56], "Ti93": [9.37, 3.18, 9.19], "Ti101": [1.32, 3.61, 6.84]}}, {"charge": "−2", "unpaired_electrons": 2, "carriers": "some trapped elsewhere in the film", "lowest_of_the_charges_tried_at_fermi_levels": "above 3.86 eV", "formation_energy_in_r2scan_ev": 11.25, "correction_included_in_hse06_ev": 0.13, "bonds_of_the_added_Ge": "O at 1.82, O at 1.82, O at 1.82, O at 1.87, O at 1.91 Å", "atoms_with_most_spin": [{"atom": "Ti101", "spin": 0.82, "from_the_added_atom_angstrom": 3.5, "bonds": "O at 1.93, O at 1.95, O at 2.04, O at 2.14, O at 2.21, O at 2.23, O at 2.36 Å"}, {"atom": "Ti78", "spin": 0.73, "from_the_added_atom_angstrom": 3.6, "bonds": "O at 1.93, O at 1.94, O at 1.96, O at 2.08, O at 2.08, O at 2.16 Å"}], "other_minima": [{"uncorrected_energy_over_this_in_hse06_ev": 0.52, "unpaired_electrons": 0, "carriers": "on or beside the defect"}], "unpaired_electrons_tried_in_either_method": [0, 2], "starts": {"HSE06": 4, "r²SCAN": 18}, "largest_force_ev_per_angstrom": 0.025, "relaxed_positions_of_atoms_that_moved_over_0.15_angstrom": {"O24": [9.72, 9.8, 8.44], "O40": [1.84, 4.96, 8.16], "O46": [0.37, 5.43, 6.2], "O52": [3.02, 4.97, 4.56], "Ti93": [9.35, 3.18, 9.19], "Ti101": [1.3, 3.61, 6.85], "Ge108": [0.69, 6.04, 4.41]}}]}